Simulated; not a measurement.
{"formula": "Rh2IrCu", "space_group": "P4/mmm", "property": "electric field gradients and quadrupole couplings", "method": {"name": "r²SCAN", "program": "dft", "known_error": "These runs use's own PAW data, which differ from the ground state's."}, "notes": ["The gradients are for atoms at rest. Vzz is the tensor's principal value of largest size. A coupling is the size of eQVzz/h, for the isotope's tabulated quadrupole moment Q (Stone, IAEA, INDC(NDS)-0833, 2021).", "Spin–orbit coupling is left out, which can move the gradients at and beside Ir. In our tests it moved some heavy elements' by next to nothing, and Bi's in Bi₂Se₃ by over half."], "caution": "Some of these results are doubtful; see the notes after them.", "structure": {"cell": {"a": 2.708, "c": 7.286}, "sites": [["Rh", "2g", 0, 0, 0.2544], ["Ir", "1c", 0.5, 0.5, 0], ["Cu", "1d", 0.5, 0.5, 0.5]], "relaxed_in": "r²SCAN", "starting_structure": "a calculated one from the Alexandria database"}, "values": {"sites": {"Rh": {"Vzz_1e21_V_per_m2": 1.68, "asymmetry": 0.0}, "Ir": {"Vzz_1e21_V_per_m2": -5.7, "asymmetry": 0.0, "Vzz_axis": "along c", "isotope": "191Ir", "quadrupole_coupling_size_MHz": 112, "highest_NQR_line_MHz": 56.2}, "Cu": {"Vzz_1e21_V_per_m2": 0.83, "asymmetry": 0.0, "isotope": "63Cu", "quadrupole_coupling_size_MHz": 4.43, "highest_NQR_line_MHz": 2.21}}}, "ground_state": {"method": "r²SCAN", "program": "dft", "energy_above_hull_meV_per_atom": 24, "magnetic_order": "none"}, "notes_on_the_results": {"notes": ["By Löwdin's projections in the DFT code, Ir's d orbitals hold 7.79 electrons, and dxy + dx²−y² − (dxz + dyz)/2 − dz² is −0.07, with z along the axis of Vzz. These counts move charge from anions to cations, so they compare only between sites with like neighbours, and to about 0.03 electron. A positive imbalance makes Vzz more positive, but uneven p orbitals, which aren't counted, often outweigh it.", "The gradient at Ir is less sure than the known error says.", "At Rh and Cu, a coarser mesh of k-points may change the gradient by up to a quarter, or by 0.04 × 10²¹ V/m² where it is small."]}, "run_times": {"this_property": ["r²SCAN single point with electric field gradients (4 atoms, 18,502 k-points): 44 s on 4 vCPUs (Intel Xeon).", "r²SCAN single point with electric field gradients on a coarser k-mesh as a check (4 atoms, 7,056 k-points): 26 s on 4 vCPUs (Intel Xeon).", "r²SCAN single point (4 atoms, 3,888 k-points): 32 s on 4 vCPUs (AMD EPYC).", "Together these used 6.8 vCPU-minutes."]}}